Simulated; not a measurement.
{"formula": "MgAs2", "space_group": "I4_122", "property": "point defect", "of": {"defect": "interstitial H"}, "method": {"name": "HSE06 supercell at one k-point, with the atoms held where r²SCAN left them after a search in PBEsol, and corrected for its size", "program": "VASP 6.6.1, with our DFT code for the band gap and the permittivities, and pydefect 0.10.1 for the correction", "known_error": "Hydrogen's levels were 0.09 eV from measured ones on average in eight semiconductors."}, "notes": ["Charges from +1 to −1 were calculated, in a supercell of 48 atoms whose images lie 11.2 Å apart. There, at one mean-value k-point, away from Γ, VASP relaxed ten defect structures with PBEsol, and then, with r²SCAN, the best at each charge that the defect held. A relaxation stops, often at its first step in the second functional, once it is predicted to gain under 4 meV more in the first or 8 meV in the second, and that gain is counted. One that runs out of steps may have up to 50 meV left. The size correction (after Kumagai and Oba) uses a static permittivity of 12.4 to 14.0 by axis.", "Only the nearest neighbours are listed, so longer bonds may be left out.", "The remaining notes are on the crystal's structure and ground state.", "The gap in r²SCAN is typically 20 to 30% too narrow, by our tests."], "caution": "The crystal's structure or ground state is in some doubt; see the notes after the results.", "structure": {"cell": {"a": 7.945, "c": 4.602}, "sites": [["Mg", "4a", 0, 0, 0], ["As", "8f", 0.4432, 0.25, 0.125]], "relaxed_in": "r²SCAN", "starting_structure": "a calculated one from the Alexandria database"}, "values": {"host_band_gap_eV": 1.49, "stable_charges": [1, -1], "transition_levels": [{"charges": "+1/-1", "above_valence_band_eV": 1.2, "below_conduction_band_eV": 0.29}]}, "ground_state": {"method": "r²SCAN", "program": "our DFT code", "energy_above_hull_meV_per_atom": 46, "magnetic_order": "none"}, "notes_on_the_results": {"notes": ["VASP then ran HSE06 on three of the defect's structures and on the perfect cell, with the atoms held. Those are the states that were stable in r²SCAN or might become so, and the hybrid hasn't tested any other charge. The valence-band top is the perfect cell's highest level, moved by r²SCAN's step from its k-point to the true top, and the gap of 1.5 eV is HSE06's by our DFT code.", "As the Fermi level rises through the gap, the defect's charge goes from +1 to −1. (+1/−1) lies 1.20 eV above the valence-band top and 0.29 eV below the conduction-band bottom. It takes more than one electron at once (negative U), and there the charge 0 lies 0.27 eV higher by a hydrogen-like estimate.", "Counting from the valence-band top, the study from r²SCAN's energies, in the same gap, has (+1/−1) at 1.13 eV.", "At a charge of +1, it has 1 As at 1.55 Å. At a charge of −1, it has 2 Mg at 1.83 Å.", "The remaining notes are on the crystal's structure and ground state.", "Only estimates put some other structures of this formula higher, so one may still be lower. They rest on stored DFT results in our DFT code's r²SCAN+rVV10, shifted by a fit to the scale of our DFT code's r²SCAN. Only the shift depends on structures that a learned potential relaxed."]}, "run_times": {"this_property": ["Our DFT code, r²SCAN single point (6 atoms, 81 k-points): 4 s on 4 vCPUs (AMD EPYC 9R45).", "Our DFT code, HSE06 single point with band energies (6 atoms, 6×6×6 k-mesh, bands at 2 k-points): 69 s on 16 vCPUs (Intel Xeon).", "Our DFT code, r²SCAN single point with band energies (6 atoms, 192 k-points, bands at 4 k-points): 9 s on 4 vCPUs (Intel Xeon 6975P-C).", "Our DFT code, r²SCAN DFPT Γ-point phonons, permittivity and Born charges with their ground state (6 atoms, 160 k-points, 640-point k-mesh for the density and further k-points of its own for the field's response): 35 s on 16 vCPUs (AMD EPYC).", "pydefect, finite-size charge corrections, 12 runs: 2 to 3 s each on 4 vCPUs (AMD EPYC), summing to 28 s.", "Its runs, timed or not, include those on the perfect crystal, and the semilocal search for the defect's structures."]}}